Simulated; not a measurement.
{"formula": "LiP5", "space_group": "Pna2_1", "property": "Seebeck coefficient against doping and temperature", "of": {"carriers": "electrons"}, "method": {"name": "Boltzmann equation at a constant relaxation time, on HSE06's bands with spin–orbit coupling, as our own script fitted them to its levels and r²SCAN's", "program": "The DFT code and BoltzTraP2 26.3.1", "known_error": "In our only tests with gaps over 1 eV in r²SCAN, on three oxides and TiCoSb, whose gaps reach 2.2 eV, it fell short of all 14 measured coefficients, typically by a third. Our checks add no k-points between the lines that a note describes, so a value can occasionally be off by several times what they show, above all where many bands cross near an edge, as in a supercell."}, "notes": ["Each mass is that of one parabolic band with as many electrons and the same conductivity or Seebeck coefficient.", "The values without an axis are for grains of all orientations side by side.", "While one sign of carrier conducts, the coefficient depends on how the relaxation time changes with energy, and not on its length. The second set of values has scattering in proportion to the density of states, which in doped crystals missed measurements by more, nearly always falling short, and sometimes had the wrong sign.", "Doping only moves the Fermi level in the static crystal's bands, which is crude at 10²¹ per cm³. Phonon drag and polarons are left out, and whether the crystal can be so doped or so heated isn't calculated.", "The remaining notes are on the crystal's structure and ground state.", "The gap in r²SCAN is typically 20 to 30% too narrow, by our tests."], "caution": "Some of these results are doubtful; see the notes after them.", "structure": {"cell": {"a": 10.52, "b": 6.689, "c": 6.588}, "sites": [["Li", "4a", 0.0781, 0.0373, 0], ["P", "4a", 0.0854, 0.5836, 0.3738], ["P", "4a", 0.0927, 0.5953, 0.858], ["P", "4a", 0.1304, 0.1105, 0.6306], ["P", "4a", 0.1915, 0.4459, 0.1154], ["P", "4a", 0.1919, 0.4214, 0.6154]], "relaxed_in": "r²SCAN", "starting_structure": "a measured one from the Crystallography Open Database"}, "values": {"net_doping_per_cm3": [1e+18, 1e+19, 1e+20, 1e+21], "seebeck_coefficient_microvolt_per_K": {"300 K": [-506, -309, -127, -61], "600 K": [-605, -408, -221, -100], "900 K": [-680, -483, -291, -136]}, "seebeck_coefficient_with_scattering_by_density_of_states_microvolt_per_K": {"300 K": [-468, -273, -92, 40], "600 K": [-543, -345, -151, 4], "900 K": [-598, -400, -204, -38]}, "seebeck_coefficient_by_axis_microvolt_per_K": {"a": {"300 K": [-509, -314, -138, -83], "600 K": [-629, -432, -247, -130], "900 K": [-716, -518, -327, -169]}, "b": {"300 K": [-504, -307, -123, -55], "600 K": [-598, -400, -212, -97], "900 K": [-672, -475, -283, -132]}, "c": {"300 K": [-506, -309, -126, -55], "600 K": [-602, -404, -217, -90], "900 K": [-672, -474, -282, -124]}}, "conductivity_over_relaxation_time_1e18_per_ohm_m_s": {"300 K": [0.061, 0.61, 5.8, 36], "600 K": [0.051, 0.5, 4.8, 31], "900 K": [0.039, 0.38, 3.7, 27]}, "conductivity_over_relaxation_time_by_axis_1e18_per_ohm_m_s": {"a": {"300 K": [0.027, 0.26, 2.6, 21], "600 K": [0.024, 0.24, 2.4, 20], "900 K": [0.021, 0.21, 2.1, 18]}, "b": {"300 K": [0.047, 0.47, 4.4, 23], "600 K": [0.038, 0.37, 3.5, 21], "900 K": [0.028, 0.27, 2.6, 18]}, "c": {"300 K": [0.11, 1.1, 10, 63], "600 K": [0.09, 0.9, 8.4, 53], "900 K": [0.067, 0.67, 6.3, 45]}}, "undoped_seebeck_coefficient_microvolt_per_K": {"900 K": -271}, "undoped_seebeck_coefficient_with_scattering_by_density_of_states_microvolt_per_K": {"900 K": -564}, "undoped_seebeck_coefficient_by_axis_microvolt_per_K": {"a": {"900 K": null}, "b": {"900 K": 154}, "c": {"900 K": -740}}, "undoped_conductivity_over_relaxation_time_1e18_per_ohm_m_s": {"900 K": 5.8e-05}, "undoped_conductivity_over_relaxation_time_by_axis_1e18_per_ohm_m_s": {"a": {"900 K": 4e-05}, "b": {"900 K": 5.6e-05}, "c": {"900 K": 7.7e-05}}, "undoped_carriers_of_each_sign_per_cm3": {"900 K": 910000000000000.0}, "fermi_level_above_the_conduction_band_bottom_eV": {"300 K": [-0.09, -0.03, 0.06, 0.23], "600 K": [-0.24, -0.12, 0.01, 0.2], "900 K": [-0.43, -0.25, -0.06, 0.17]}, "conductivity_mass_in_electron_masses": {"300 K": [0.46, 0.46, 0.49, 0.79], "600 K": [0.56, 0.56, 0.59, 0.9], "900 K": [0.73, 0.73, 0.76, 1.0]}, "seebeck_mass_in_electron_masses": {"300 K": [1.1, 1.1, 1.0, 2.1], "600 K": [1.2, 1.2, 1.2, 1.8], "900 K": [1.4, 1.4, 1.5, 1.8]}, "highest_power_factor_over_relaxation_time_1e10_W_per_m_K2_s": {"300 K": 13, "600 K": 32, "900 K": 50}, "doping_at_that_power_factor_per_cm3": {"300 K": 1e+21, "600 K": 9e+20, "900 K": 8e+20}, "seebeck_coefficient_at_that_power_factor_microvolt_per_K": {"300 K": -61, "600 K": -103, "900 K": -146}, "with_a_coefficient_of_at_least_100_microvolt_per_K": {"highest_power_factor_over_relaxation_time_1e10_W_per_m_K2_s": {"300 K": 9.5}, "doping_at_that_power_factor_per_cm3": {"300 K": 7e+19}, "seebeck_coefficient_at_that_power_factor_microvolt_per_K": {"300 K": -152}}, "gap_of_these_bands_eV": 1.97}, "ground_state": {"method": "r²SCAN", "program": "dft", "energy_above_hull_meV_per_atom": 13, "magnetic_order": "none"}, "notes_on_the_results": {"notes": ["The bands are r²SCAN's, corrected by a fit to HSE06's own levels at 37 k-points. Near the edges the fit misses a point that is left out of it by about 3 meV, on average.", "The bands have a gap of 1.97 eV, against a gap of 1.50 eV in r²SCAN with spin–orbit coupling.", "Within 0.3 eV of their bottom, the conduction bands have minima at a point near k = (0.17, 0.35, 0) (4 valleys), at a point near k = (0.22, 0.5, 0) (2 valleys, in one spin–orbit branch, 0.09 eV higher), at a point near k = (0, 0.2, 0.32) (4 valleys, 0.20 eV higher), at a point near k = (0.28, 0.5, 0.5) (2 valleys, 0.23 eV higher) and further off at other points. Here k is in the reciprocal axes of the conventional cell. Valleys with a barrier of under 15 meV between them count as one. Where the coupling parts the spins, a valley that is named for a point may lie beside it. Where two bands cross, the interpolation can make the crossing look like a valley.", "The sums count the calculated bands' states within 1.2 eV of the band edges, with BoltzTraP2's limit on the Fermi function's argument (fd._FD_XMAX) set to 60. For the second set, our script finds the mean squared velocity at each energy in bins of 0.005 meV, on up to eight randomly shifted k-meshes.", "BoltzTraP2 interpolated the bands from 528 k-points that symmetry leaves distinct, and misses further points near the edges by about 3 meV. The crystal's lattice planes lie up to 10.5 Å apart, so each k-point near a band edge was put on a line of 12 across the zone, at right angles to those planes. As a check, the sums were repeated with lines of half as many, and with a Fourier series that is smoother from one line to the next, each time with other random shifts. That changes the given tables of Seebeck coefficients and conductivities by 5% or less, with a coefficient's size taken as at least 86 μV/K and at most 500. Any that it changes by over 5%, or doesn't give, is null, as is an axis's coefficient wherever its conductivity is. So is any mass or power factor that rests on one, or itself changes by over 10%, or whose best doping isn't settled.", "The undoped values hang on the gap, and the coefficient above all on the assumption that electrons and holes have the same relaxation time. At 900 K they hold only for a perfect crystal, since a real one's defects can outnumber so few carriers. At 300 and 600 K so few carriers cross the gap that they aren't given.", "The highest power factor is sought among the dopings of 10¹⁷ to 10²¹ per cm³ that give the coefficient the carriers' own sign, and leave the Fermi level within 0.5 eV of the gap. At 300 K it is still rising at one of those limits. At 300 K its coefficient is under 100 μV/K in size, so the carriers' own conduction of heat would leave a poor thermoelectric."]}, "run_times": {"this_property": ["r²SCAN+SOC single point with band energies, 9 runs (24 atoms, 24 k-points): from 10 s (bands at 1 k-point) to 2.7 min (bands at 82 k-points) on 16 vCPUs, summing to 8.2 min.", "Gaussian-process model of a hybrid's correction to the bands, 3 runs: 3 to 4 s each on 4 vCPUs (Intel Xeon), summing to 10 s.", "HSE06+SOC single point with band energies, 2 runs (24 atoms, 8 k-points, light settings): 5.2 min (bands at 14 k-points) and 6.0 min (bands at 18 k-points) on 16 vCPUs (AMD EPYC).", "r²SCAN+SOC single point with band energies, 2 runs (24 atoms, 24 k-points, bands at 118 k-points): 4.4 to 5.4 min each on 16 vCPUs (Intel Xeon).", "BoltzTraP2, band interpolation and Boltzmann transport, 3 runs (24 atoms, 36 bands): from 27 s (528 irreducible k-points) to 28 s (437 irreducible k-points) on 4 vCPUs (AMD EPYC), summing to 82 s.", "BoltzTraP2, band interpolation and search for valleys (24 atoms, 36 bands, 298 irreducible k-points): 4 s on 4 vCPUs (AMD EPYC).", "Together these used 7.9 vCPU-hours."]}}